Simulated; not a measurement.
{"formula": "TlZrTaO6", "space_group": "P4_2nm", "property": "spin–orbit splittings at the band edges", "method": {"name": "r²SCAN with spin–orbit coupling", "program": "dft", "known_error": "In our tests on 11 semiconductors with no atom heavier than tellurium, r²SCAN's split-off energies were typically 5% under the measured ones (in Carrier and Wei, arXiv:cond-mat/0403409), while its gaps are usually too narrow, and its spin splittings have had only one test against measurement (Sakano et al., arXiv:1205.3005)."}, "notes": ["The bands, and so the gap, were made self-consistent with spin–orbit coupling, with no atom moved.", "The remaining notes are on the crystal's structure and ground state.", "The gap in r²SCAN is typically 20 to 30% too narrow, by our tests."], "values": {"r²SCAN_gap_without_the_coupling_eV": 2.26, "r²SCAN_gap_with_the_coupling_eV": 2.28, "valence_top_at": "Γ", "conduction_bottom_at": "Γ", "valence_spin_splitting_meV": 0, "valence_spin_splitting_coefficient_α_eV_Å": "under 0.05", "conduction_spin_splitting_meV": 0, "conduction_spin_splitting_coefficient_α_eV_Å": "under 0.05"}, "structure": {"cell": {"a": 4.898, "c": 9.749}, "sites": [["Tl", "2a", 0, 0, 0], ["Zr", "2a", 0, 0, 0.3309], ["Ta", "2a", 0, 0, 0.666], ["O", "4c", 0.1815, 0.1815, 0.5064], ["O", "4c", 0.1994, 0.1994, 0.8129], ["O", "4c", 0.2133, 0.2133, 0.1775]], "relaxed_in": "r²SCAN", "starting_structure": "a calculated one from the Alexandria database"}, "ground_state": {"method": "r²SCAN", "program": "dft", "energy_above_hull_meV_per_atom": 57, "magnetic_order": "none"}, "notes_on_the_results": {"notes": ["Without the coupling, neither edge is a threefold level that lies clear of the other bands, so no split-off energy is given.", "Spins at the valence edge: the band's two branches lie within 1 meV of each other. Near Γ they have no splitting that is linear in k, or one with a coefficient under 0.05 eV Å.", "Spins at the conduction edge: the band's two branches lie within 1 meV of each other. Near Γ they have no splitting that is linear in k, or one with a coefficient under 0.05 eV Å. The fit gives about 0.032, which is too small to be resolved here."]}, "run_times": {"this_property": ["r²SCAN+SOC single point with band energies (18 atoms, 75 k-points, with a search for the band edges over many further k-points): 53 s on 16 vCPUs (Intel Xeon)."]}}